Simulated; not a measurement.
{"formula": "V2WFe", "space_group": "Pmma", "property": "electric field gradients and quadrupole couplings", "method": {"name": "r²SCAN", "program": "dft", "known_error": "In our tests on 74 crystals, none a known magnet or with a U, 83 quadrupole couplings lay typically 10% from the measured ones, but small ones can be far off, and in four salts with nearly degenerate d orbitals Fe's Mössbauer splittings were mostly 1.6 to 3 times too large."}, "notes": ["The gradients are for atoms at rest. Vzz is the tensor's principal value of largest size. A coupling is the size of eQVzz/h, for the isotope's tabulated quadrupole moment Q (Stone, IAEA, INDC(NDS)-0833, 2021). A site's number counts its element's sites in the structure's order.", "Spin–orbit coupling is left out, which can move the gradients at and beside W. In our tests it moved some heavy elements' by next to nothing, and Bi's in Bi₂Se₃ by over half.", "We haven't compared a gradient at W with measurement, so the known error doesn't cover it.", "The gradients are those of the magnetic state, whose order, uneven filling of the orbitals or slight distortion can give a site a gradient or an asymmetry that the structure's symmetry forbids. Where it makes a site's atoms differ, the largest is given. An NQR line leaves out the hyperfine field of that order, which would split it.", "The remaining notes are on the crystal's structure and ground state.", "r²SCAN puts the magnetic metals Cr, Fe and Co too low in energy beside many of their compounds, so one that has been made can seem unstable, most of all where that element is among its competing phases.", "r²SCAN can give a metal moments that are too large, or that the real one lacks, and can choose the wrong order."], "caution": "Some of these results are doubtful; see the notes after them.", "values": {"sites": {"V1": {"Vzz_1e21_V_per_m2": 1.39, "asymmetry": 0.23, "Vzz_axis": "along a", "isotope": "51V", "quadrupole_coupling_size_MHz": 1.75, "highest_NQR_line_MHz": 0.372}, "V2": {"Vzz_1e21_V_per_m2": 1.45, "asymmetry": 0.65, "Vzz_axis": "along c", "isotope": "51V", "quadrupole_coupling_size_MHz": 1.82, "highest_NQR_line_MHz": 0.373}, "W": {"Vzz_1e21_V_per_m2": -9.24, "asymmetry": 0.15}, "Fe": {"Vzz_1e21_V_per_m2": 1.87, "asymmetry": 0.15}}}, "structure": {"cell": {"a": 4.242, "b": 3.025, "c": 8.441}, "sites": [["V", "2e", 0.25, 0, 0.1168], ["V", "2e", 0.25, 0, 0.6291], ["W", "2f", 0.25, 0.5, 0.3686], ["Fe", "2f", 0.25, 0.5, 0.879]], "relaxed_in": "r²SCAN", "starting_structure": "a calculated one from the Alexandria database"}, "ground_state": {"method": "r²SCAN", "program": "dft", "energy_above_hull_meV_per_atom": 65, "magnetic_order": "ferrimagnetic"}, "notes_on_the_results": {"notes": ["By Löwdin's projections, V1's d orbitals hold 3.95 electrons, and dxy + dx²−y² − (dxz + dyz)/2 − dz² is +0.10, with z along the axis of Vzz; V2's d orbitals hold 3.97 electrons, and dxy + dx²−y² − (dxz + dyz)/2 − dz² is +0.12, with z along the axis of Vzz. These counts move charge from anions to cations, so they compare only between sites with like neighbours, and to about 0.03 electron. A positive imbalance makes Vzz more positive, but uneven p orbitals, which aren't counted, often outweigh it.", "At W and Fe, a coarser mesh of k-points may change the gradient by up to a quarter, or by 0.04 × 10²¹ V/m² where it is small."]}, "run_times": {"this_property": ["r²SCAN single point with electric field gradients, 2 runs (8 atoms, spin-polarised): 2.1 min (1,728 k-points) and 3.2 min (3,528 k-points) on 16 vCPUs (Intel Xeon).", "r²SCAN single point (8 atoms, 768 k-points, spin-polarised): 40 s on 16 vCPUs (AMD EPYC).", "Together these used 97 vCPU-minutes."]}}